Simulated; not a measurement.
{"molecule": "Ru(Me-amd)2", "what": "The cross section and rate for the ionisation of bis(N,N'-dimethylacetamidinato)ruthenium by electrons, with its polarisability, in the gas", "formula": "C8H18N4Ru", "ligands": {"Me-amd": "N,N'-dimethylacetamidinato"}, "about": "Each species is calculated as one molecule in vacuum, in its lowest form found. Molecules are chosen to fill series, and some have never been made.", "series": ["The ions of M(Me-amd)2, in the gas", "The ions of RuX2, in the gas", "The ions of Ru(Me-amd)2(CO)ₙ, in the gas"], "method": {"structure": "The lowest form found of the neutral, a triplet, from starts that the learned potential OrbMol-v2 proposed. It was relaxed in ωB97X-D3(BJ), in PySCF.", "cross_section": "The binary-encounter-Bethe (BEB) model of Kim and Rudd (Phys. Rev. A 50, 3954), a formula with no fitted constant, on the binding and kinetic energies of Hartree–Fock orbitals from PySCF 2.15.1. Those are in def2-TZVP. The level with the largest share (82%) of the orbital that ωB97X-D3(BJ)'s ion lacks is moved to ωB97M-V's vertical ionisation energy, as is any that lies above that, and the others keep Hartree–Fock's energies, which are often too deep. The rates depend strongly on those levels, so they're rougher than the peak. It's the total over all the ions that a collision gives, but leaves out excitation followed by autoionisation. Orbitals of like energies are listed together. Atoms beyond Ne have that basis uncontracted, and SBKJC core potentials, after Huo and Kim (Chem. Phys. Lett. 319, 576). Ionisation from those cores is left out.", "on_G₀W₀'s_levels": "The same sum, on ωB97X-D3(BJ)'s orbitals in that basis, with their binding energies from PySCF's G₀W₀ (density-fitted, by analytic continuation), and with no level moved. Each estimates a band of the photoelectron spectrum, without spin–orbit coupling, though beyond about 20 eV a real band often breaks up into satellites. Levels that DFT puts deeper than 40 eV only keep DFT's energies, and are marked so. A level's make-up is Löwdin's, in the free atoms' orbitals. Each spin has levels of its own, which only roughly stand for the ion's multiplets.", "dipole_and_polarisability": "ωB97M-V without its VV10 term, in PySCF, with all electrons in x2c-TZVPPall and diffuse functions. The polarisability is the electronic part alone, from the dipole in small static fields."}, "checks_against_measurements": ["On 1 measured peak cross section of a transition metal's compound, BEB on Hartree–Fock's levels is off by 0.30 Å² (2.0%), but that is too few to judge. BEB on G₀W₀'s levels is off by 9.7%.", "The rates, and the cross sections away from the peak, aren't checked.", "On 23 measured first photoelectron bands of transition metals' compounds (mostly closed shells), G₀W₀ is off by a mean of 0.25 eV (2.6%) and at most 0.7 eV, which passes the limit of 5% that was set beforehand. Their deeper levels aren't checked.", "On 16 measured polarisabilities (of hydrides, halides, three metallocenes and OsO4), ωB97M-V is off by a mean of 0.31 Å³ (3.6%), which passes the limit of 6% that was set beforehand, as do its trends. It had no case like this one, so this counts as unchecked."], "vertical_ionisation_energy_eV": {"ωB97M-V": 6.35, "PBE0-D3(BJ)": 6.03, "r²SCAN-D4": 5.95, "B2GP-PLYP-D3(BJ)": 6.22}, "Hartree–Fock_orbitals_[binding_eV,kinetic_eV,electrons]": [[8.0, 54.2, 2, "moved to the ionisation energy"], [8.3, 44.7, 2], [8.8, 43.5, 1], [9.0, 55.5, 1], [9.4, 70.6, 1], [10.0, 62.8, 1], [10.6, 48.0, 2], [10.8, 72.2, 1], [11.5, 46.0, 2], [12.1, 44.1, 1], [12.1, 63.9, 1], [12.3, 34.0, 2], [12.4, 48.3, 1], [12.6, 36.0, 1], [13.0, 40.7, 2], [13.7, 42.9, 1], [14.4, 39.7, 3], [14.5, 42.6, 1], [14.9, 30.3, 6], [15.2, 28.4, 6], [15.6, 27.0, 4], [16.9, 26.5, 4], [17.5, 34.7, 4], [17.6, 31.9, 2], [17.8, 37.0, 2], [19.1, 42.0, 4], [23.6, 41.6, 4], [25.8, 37.9, 4], [27.1, 38.5, 4], [30.9, 50.0, 4], [34.1, 49.3, 4], [55.7, 60.4, 1], [57.2, 60.2, 2], [61.1, 60.0, 3], [84.6, 37.5, 1], [88.2, 37.2, 1], [306.3, 436.0, 16], [422.3, 601.8, 8]], "BEB_cross_section_Å²": {"8 eV": 0.44, "10 eV": 1.4, "12 eV": 2.79, "15 eV": 5.65, "20 eV": 12.5, "30 eV": 23.0, "50 eV": 32.1, "70 eV": 34.2, "100 eV": 33.6, "200 eV": 27.1, "500 eV": 16.1, "1000 eV": 9.79}, "its_peak": {"eV": 77, "Å²": 34.3}, "BEB_rate_coefficient_for_Maxwellian_electrons_m³_per_s": {"kT = 2 eV": {"value": 1.8e-15, "with_the_methods'_highest_and_lowest_ionisation_energies": [1.8e-15, 2.2e-15]}, "kT = 3 eV": {"value": 9.9e-15, "with_the_methods'_highest_and_lowest_ionisation_energies": [9.9e-15, 1.1e-14]}, "kT = 5 eV": {"value": 5.1e-14, "with_the_methods'_highest_and_lowest_ionisation_energies": [5.1e-14, 5.3e-14]}, "kT = 10 eV": {"value": 2.4e-13, "with_the_methods'_highest_and_lowest_ionisation_energies": [2.4e-13, 2.5e-13]}}, "on_G₀W₀'s_levels": {"G₀W₀_levels_[binding_eV,kinetic_eV,electrons,make-up]": [[6.3, 53.8, 1, "71% Ru 4d"], [6.8, 60.5, 1, "59% N 2p, 31% Ru 4d"], [6.8, 66.9, 1, "89% Ru 4d"], [7.1, 55.0, 1, "68% Ru 4d"], [7.4, 48.0, 1, "81% N 2p"], [7.6, 67.9, 1, "73% Ru 4d"], [7.7, 47.0, 1, "85% N 2p"], [7.7, 70.1, 1, "93% Ru 4d"], [8.1, 45.7, 1, "73% N 2p"], [9.3, 57.7, 1, "69% Ru 4d, 22% N 2p"], [9.4, 49.7, 2, "64% N 2p"], [10.1, 47.8, 2, "64% N 2p"], [10.6, 46.0, 1, "43% N 2p, 25% C 2p"], [10.8, 47.7, 1, "38% N 2p, 25% C 2p"], [11.3, 34.8, 2, "42% C 2p, 35% N 2p"], [11.6, 35.1, 1, "40% C 2p, 31% N 2p"], [11.8, 41.7, 1, "29% N 2p, 27% C 2p"], [12.0, 39.1, 2, "34% C 2p, 23% H 1s"], [13.3, 41.0, 4, "46% C 2p, 29% N 2p"], [13.9, 32.9, 4, "54% C 2p, 33% H 1s"], [14.2, 28.9, 8, "58% C 2p, 32% H 1s"], [14.5, 27.8, 4, "53% C 2p, 30% H 1s"], [15.4, 26.9, 4, "55% C 2p"], [15.8, 35.7, 3, "52% C 2p, 23% N 2p"], [16.0, 32.3, 3, "49% C 2p, 25% N 2p"], [16.1, 36.9, 2, "46% C 2p, 25% N 2p"], [17.0, 42.8, 4, "38% C 2p"], [20.9, 43.2, 4, "31% C 2s, 30% H 1s"], [22.7, 38.9, 4, "40% C 2s, 26% H 1s"], [23.6, 39.7, 4, "50% C 2s, 26% H 1s"], [26.2, 50.7, 4, "43% N 2s, 24% C 2p"], [28.8, 50.1, 4, "40% N 2s, 34% C 2s"], [50.7, 60.7, 2, "100% Ru 4p", "DFT's"], [51.4, 60.0, 1, "97% Ru 4p", "DFT's"], [52.8, 60.4, 3, "99% Ru 4p", "DFT's"], [74.6, 37.6, 1, "97% Ru 4s", "DFT's"], [76.2, 37.6, 1, "97% Ru 4s", "DFT's"], [280.2, 435.5, 16, "99% C 1s", "DFT's"], [391.4, 601.3, 8, "100% N 1s", "DFT's"]], "BEB_cross_section_Å²": {"8 eV": 0.705, "10 eV": 2.55, "12 eV": 4.82, "15 eV": 9.02, "20 eV": 17.6, "30 eV": 29.6, "50 eV": 39.1, "70 eV": 41.0, "100 eV": 39.7, "200 eV": 31.5, "500 eV": 18.5, "1000 eV": 11.2}, "its_peak": {"eV": 72, "Å²": 41.0}, "BEB_rate_coefficient_for_Maxwellian_electrons_m³_per_s": {"kT = 2 eV": 3e-15, "kT = 3 eV": 1.5e-14, "kT = 5 eV": 7.4e-14, "kT = 10 eV": 3.2e-13}, "agreement": "Its first level, at 6.30 eV, is 1% below ωB97M-V's vertical ionisation energy. Its peak is 19% above that on Hartree–Fock's levels, and its rate at kT = 3 eV is 57% above theirs."}, "in_ωB97M-V": {"dipole_moment_D": 0.01, "mean_polarisability_Å³": 25.7}, "atoms_in_ωB97X-D3(BJ)_Å": "Ru 0.000 0.000 0.000; C -0.372 0.921 -3.129; N 0.176 0.995 -1.795; C 1.469 1.213 -1.567; C 2.474 1.505 -2.648; N 1.746 1.062 -0.274; C 3.090 1.079 0.254; H -0.254 1.872 -3.679; H 0.084 0.117 -3.738; H -1.449 0.713 -3.058; H 2.683 0.583 -3.215; H 3.418 1.881 -2.235; H 2.071 2.244 -3.355; H 3.587 2.053 0.095; H 3.734 0.289 -0.177; H 3.041 0.910 1.339; C 0.393 -0.927 3.123; N -0.176 -0.994 1.797; C -1.468 -1.211 1.568; C -2.505 -1.501 2.619; N -1.744 -1.061 0.275; C -3.096 -1.066 -0.233; H -0.052 -0.128 3.745; H 0.290 -1.883 3.668; H 1.468 -0.716 3.033; H -2.049 -1.817 3.565; H -3.192 -2.286 2.271; H -3.104 -0.595 2.805; H -3.725 -0.269 0.208; H -3.067 -0.903 -1.319; H -3.601 -2.033 -0.056", "run_times": ["ωB97X-D3(BJ) relaxations of a neutral species, with its vibrations, and its single points in four functionals and with spin–orbit coupling, and its ions at that structure, its Hartree–Fock orbitals and its dipole in small fields, in PySCF (31 atoms): 7,234 s on 16 vCPUs (AMD EPYC).", "ωB97X-D3(BJ) single points of a neutral and its cation, with the neutral's Hartree–Fock orbitals and G0W0 levels, in PySCF (31 atoms): 1,007 s on 16 vCPUs (Intel Xeon)."]}